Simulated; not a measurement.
{"formula": "CuCrHfS4", "space_group": "Imma", "property": "magnetic ordering temperature, exchange couplings and magnons", "method": {"name": "r²SCAN fit to collinear orders' energies, with a classical Monte Carlo", "program": "The DFT code and UppASD 6.0.2", "known_error": "On insulators in our tests, it came within a quarter of the measured ordering temperature for 8 of 17, and was mostly too high."}, "notes": ["The couplings are from the energies of collinear orders, with the relaxed crystal held. 14 runs were made, in cells of up to 28 atoms. The k-meshes have 32 to 64 points.", "The magnons are from linear spin-wave theory without anisotropy.", "The Curie–Weiss temperature is much rougher than an ordering temperature, and can have the wrong sign where couplings compete.", "A coupling's neighbours are the number of such pairs that an atom of its first site has, on average.", "With the same couplings, quantum spins S would have mean-field and Curie–Weiss temperatures (S + 1)/S times as large as these classical ones.", "For Cr, Mn, Fe and Ni, r²SCAN's couplings are about 1.2 to 2.2 times too strong (judging by Alaei et al., arXiv:2504.15764). Classical spins order too low, which partly hides that in the temperature.", "The values leave out spin–orbit coupling.", "The remaining notes are on the crystal's structure and ground state.", "r²SCAN can choose the wrong magnetic order, or give one to a crystal that really has none."], "caution": "Some of these results are doubtful; see the notes after them.", "structure": {"cell": {"a": 7.184, "b": 7.208, "c": 10.077}, "sites": [["Cu", "4e", 0, 0.25, 0.6302], ["Cr", "4c", 0.25, 0.25, 0.25], ["Hf", "4a", 0, 0, 0], ["S", "8h", 0, 0.0201, 0.2507], ["S", "8i", 0.2473, 0.25, 0.0075]], "relaxed_in": "r²SCAN", "starting_structure": "a calculated one from the Materials Project"}, "values": {"neel_temperature_K": 70, "mean_field_temperature_K": 103, "curie_weiss_temperature_K": -2.7, "model_keeps_the_order": true, "magnon_bandwidth_meV": 31, "fastest_magnon_speed_km_per_s": 6.9, "slowest_magnon_speed_km_per_s": 4.3, "mean_spins_with_what_they_induce_μB": {"Cr": 3.0}, "chief_couplings": [{"pair": "Cr–Cr", "distance_Å": 3.59, "neighbours": 2, "spins": "parallel", "J_meV": 8.1}, {"pair": "Cr–Cr", "distance_Å": 6.19, "neighbours": 4, "spins": "opposed", "J_meV": -0.6}, {"pair": "Cr–Cr", "distance_Å": 7.16, "neighbours": 4, "spins": "opposed", "J_meV": -1.9}, {"pair": "Cr–Cr", "distance_Å": 7.16, "neighbours": 4, "spins": "opposed", "J_meV": -1.0}, {"pair": "Cr–Cr", "distance_Å": 7.18, "neighbours": 2, "spins": "parallel", "J_meV": -1.2}, {"pair": "Cr–Cr", "distance_Å": 7.21, "neighbours": 2, "spins": "parallel", "J_meV": -0.45}]}, "ground_state": {"method": "r²SCAN", "program": "dft", "energy_above_hull_meV_per_atom": 0, "magnetic_order": "antiferromagnetic"}, "notes_on_the_results": {"notes": ["They are fitted to E = −Σ J e·e over pairs of unit vectors, so a positive J favours parallel spins. There are 6 couplings, out to 7.2 Å, which take in those of longer bonds. The fit misses the energies by 0.35 meV per spin, where those energies span 28 meV per spin. So large a misfit could hide weak couplings that matter, so the results are rough.", "All of one atom's couplings add up to: Cr +26.6 meV. In such a sum each counts as positive where it favours this order. In the model, parallel spins lie 14 meV per spin above this order, with the structure held.", "In the model this order is stable against every small turn, so no spiral, canting or other order lies lower.", "The remaining notes are on the crystal's structure and ground state.", "The crystal's relaxation began in space group Ima2 with 14 atoms in the primitive cell, and ended within 0.03 Å of the higher symmetry of space group Imma.", "Without a U, the gap in r²SCAN of a compound with moments on an open d shell can be several times too narrow."]}, "run_times": {"this_property": ["r²SCAN single point, 12 runs (28 atoms, spin-polarised): from 16 s (36 k-points) to 32 s (32 k-points) on 16 vCPUs (AMD EPYC), summing to 4.2 min.", "r²SCAN single point, 2 runs (14 atoms, 4×4×4 k-mesh, spin-polarised): 15 to 17 s each on 4 vCPUs (AMD EPYC).", "UppASD, classical Heisenberg Monte Carlo temperature scan with the model's ground state and spin waves (4 spins and 36 couplings per cell, supercells of some thousands of spins): 17 s on 16 vCPUs (AMD EPYC).", "Together these used 74 vCPU-minutes."]}}